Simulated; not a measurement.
{"formula": "V2O3", "space_group": "P-1", "property": "altermagnetism and spin splitting", "method": {"name": "r²SCAN+U (U = 1 eV on V)", "program": "dft", "known_error": "Its classing of a given order agreed with a second analysis for all 137 antiferromagnets in our tests, so it is as sure as the calculated order and structure."}, "notes": ["In the calculated order, spins are opposed in all of the V2–V4 pairs at 2.80 Å and in all of the V5–V6 pairs at 2.85 Å. An element's sites are numbered as they come in the structure. The real crystal's pattern can be another.", "The remaining notes are on the crystal's structure and ground state.", "In our tests on oxides, the gap in r²SCAN with a U missed measured ones by 0.5 eV on average, and was about as often too wide as too narrow.", "r²SCAN+U can choose the wrong magnetic order, or give one to a crystal that really has none.", "With a U, an order of the d orbitals can distort a crystal far more than it really does."], "caution": "The crystal's structure or ground state is in some doubt; see the notes after the results.", "structure": {"cell": {"a": 3.026, "b": 7.525, "c": 13.039, "alpha": 98.7, "beta": 90.99, "gamma": 90.95}, "sites": [["V", "2i", 0.2341, 0.3205, 0.2797], ["V", "2i", 0.2435, 0.9545, 0.8855], ["V", "2i", 0.2436, 0.672, 0.2168], ["V", "2i", 0.2484, 0.3115, 0.9843], ["V", "2i", 0.2497, 0.3709, 0.5694], ["V", "2i", 0.2582, 0.0046, 0.601], ["O", "2i", 0.2342, 0.1864, 0.8269], ["O", "2i", 0.2365, 0.1318, 0.4739], ["O", "2i", 0.2404, 0.4537, 0.4248], ["O", "2i", 0.2524, 0.8538, 0.7112], ["O", "2i", 0.2525, 0.8817, 0.027], ["O", "2i", 0.2569, 0.5521, 0.0749], ["O", "2i", 0.2614, 0.7972, 0.3623], ["O", "2i", 0.2642, 0.2247, 0.1321], ["O", "2i", 0.2754, 0.4861, 0.7304]], "relaxed_in": "r²SCAN+U (U = 1 eV on V)", "starting_structure": "a calculated one from the Materials Project"}, "values": {"is_altermagnet": false, "largest_spin_moment_within_a_sphere_μB": 1.51}, "measured": ["Measured on V2O3 (phase not stated): ordered moment 1.2 μB (for V, antiferromagnetic phase)."], "ground_state": {"method": "r²SCAN+U", "program": "dft", "energy_above_hull_meV_per_atom": 33, "magnetic_order": "antiferromagnetic"}, "notes_on_the_results": {"notes": ["It isn't an altermagnet, since a translation takes one spin's atoms to the other's, which makes the two spins' bands the same at every k-point. None of the orders that were searched is one.", "The remaining notes are on the crystal's structure and ground state.", "The crystal's relaxation began in space group P2_1/m with 30 atoms in the primitive cell, and didn't keep that symmetry.", "The crystal lies 33 meV per atom above another structure of this formula, a measured one (COD 1532125) in space group C2/c."]}}